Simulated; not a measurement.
{"guest": "H", "face": "tetragonal WSi₂(112)", "about": "H on the face and between the atoms under it. That bears on whether it gathers at the face of a growing film of WSi2, or is buried in it. The face was cut from the crystal with a = 3.23, c = 7.86 Å, with Si outermost. Its outer atoms shift off their symmetric places, in patterns that lie within 0.02 eV a cell of one another.", "coverage": "8 H atoms in the cell, or 9.7 on each nm². One goes under the face while the others stay on their sites.", "method": "Plane-wave PAW DFT in VASP 6.6.1, with its usual datasets at 450 eV. rev-vdW-DF2 made the structures, from the proposals of the learned potential PET-MAD. RPBE, BEEF-vdW and r²SCAN+rVV10 are single points on those, with all lengths scaled to each one's own lattice. The face is an ideal one, in a small cell with no other defect, and energies are electronic unless they say otherwise. The slab is W20Si48, 10.4 Å thick with its lowest 20 atoms held, in a cell of 0.83 nm² by 24 Å. Its k-mesh is 3×2 shifted for structures and 4×4 shifted for energies, which are extrapolated from a Gaussian smearing of 0.2 eV, and have a dipole correction. The slab's runs have no spin, and each state was tested for a magnet from one start in rev-vdW-DF2. Against rev-vdW-DF2's, lengths are +0.5% in RPBE, +0.0% in BEEF-vdW, -0.6% in r²SCAN+rVV10. A depth is measured from the surface that a ball of radius 4 Å traces as it rolls over the film's nuclei. An atom is on the face where that is negative, shallow down to 2.15 Å, and deep from there to 4.3 Å.", "search": "PET-MAD relaxed 64 layers on the lone atom's sites, and DFT 3 of them. The layer is the lowest whose atoms all stay apart and on the face. The atom that goes under is PET-MAD's most weakly bound, among those whose removal moves no other by over 0.9 Å, if there are any. PET-MAD relaxed 480 starts of that atom, on the face and under it, and found 142 minima that leave the other atoms on their sites. DFT relaxed the lowest few of each zone, and also started in up to three shallow holes where PET-MAD has no minimum. A zone's state is the lowest that ended there. Any structure in which whole planes of the film had slid was set aside, even if lower, since these values are for the unfaulted film. PET-MAD then tried 96 bands between near minima, and 48 pushes of the atom. A top is the highest saddle that DFT converged on the lowest route that was found between two states, and was followed down on both sides. A route may begin at any site on the face whose depth is less than −0.8 Å, since moves along the face are taken to be easier. A lower state or route may exist, and a hop this near the face needn't have the bulk's barrier.", "known_errors": ["Our check against measurements, mostly quoted ones, had only lone atoms in pure metals, with no halogen and only two on a lattice site. It added the interstitials' zero-point energies. For the deepest H's energy against the enthalpy of solution in the bulk, in 14 cases (H), rev-vdW-DF2 was off by a mean 0.11 eV (24% of their mean size), and by 21% in the changes between them, which met our mark. The first figure is 42% in RPBE, 52% in BEEF-vdW and 23% in r²SCAN+rVV10. For the face's state against the deepest, beside the enthalpy of segregation, in 15 cases (C, S, Si and H), rev-vdW-DF2 was off by a mean 0.29 eV (23% of their mean size), and by 56% in the changes between them, which missed our mark. The first figure is 25% in RPBE, 25% in BEEF-vdW and 30% in r²SCAN+rVV10. Those on a lattice site were off by 0.70 eV (50%) and 0.75 eV (79%), against measurements that we had marked beforehand as weak.", "For the barriers against measured ones, most of which are of diffusion in the bulk and were set beside the inner hop's, in 15 cases (C, H, N and O), rev-vdW-DF2 was off by a mean 0.24 eV (18% of their mean size), and by 34% in the changes between them, which missed our mark. The first figure is 17% in RPBE, 19% in BEEF-vdW and 19% in r²SCAN+rVV10.", "In random samples, the differences between a case's states and tops moved by a mean 0.01 eV (1% of their mean size) and at most 0.10 eV, in 174 cases, with two more k-points each way in rev-vdW-DF2. Lone atoms' formation energies then moved by a mean 0.01 eV (1% of their mean size) and at most 0.14 eV, in 171 cases. The Bader charges' grid wasn't tested.", "Our DFT code, a second code with its own datasets, differed on the energies between states and tops by a mean 0.02 eV (1% of their mean size) and at most 0.14 eV, in 122 cases, and in r²SCAN+rVV10 by a mean 0.02 eV (1% of their mean size) and at most 0.15 eV, in 122 cases. It didn't repeat the formation energies.", "On lattice sites, a larger slab moved those differences in rev-vdW-DF2 by a mean 0.11 eV (13% of their mean size) and at most 0.53 eV, in 18 cases, and the formation energies by a mean 0.09 eV (5% of their mean size) and at most 0.59 eV, in 20 cases.", "Between the atoms, a larger slab moved those differences in rev-vdW-DF2 by a mean 0.08 eV (4% of their mean size) and at most 0.37 eV, in 9 cases, and the formation energies by a mean 0.05 eV (4% of their mean size) and at most 0.20 eV, in 9 cases.", "With three times the starts, on the same potential, 1 of 119 states and 1 of 15 tops were new or over 0.05 eV lower."], "states": {"on the face": {"mean_formation_energy_eV": {"from": "½ H2, in the gas", "rev-vdW-DF2": -0.43, "RPBE": -0.35, "BEEF-vdW": -0.34, "r²SCAN+rVV10": -0.51, "range": "0.17 eV, 42% of their mean size", "signs": "agree"}, "in_rev-vdW-DF2": {"depth_Å": -1.19, "height_over_the_clean_face's_outermost_atoms_Å": 0.55, "nearest_neighbours_Å": {"W": [1.75], "Si": [2.06]}, "nearest_other_guest_Å": 2.32, "bader_charge_e": -0.3, "largest_move_of_a_film_atom_Å": 0.4, "strain_energy_of_the_film_without_its_guests_on_the_structures_mesh_eV": 0.33, "wavenumbers_cm-1": "452 567 1840", "it_and_its_neighbours_Å": "H 0.00 0.00 0.55; W -0.19 -0.27 -1.17; Si -0.54 1.94 0.11; H 4.09 2.01 1.60; H -4.47 -2.53 1.61; H -0.38 4.54 0.55; H -0.38 -4.55 0.55; H 0.09 -2.53 1.61; H -4.56 0.00 0.55; H -0.47 2.01 1.60"}}, "shallow": {"energy_over_that_on_the_face_eV": {"rev-vdW-DF2": 1.16, "RPBE": 1.19, "BEEF-vdW": 1.23, "r²SCAN+rVV10": 1.28, "range": "0.12 eV, 10% of their mean size", "signs": "agree"}, "in_rev-vdW-DF2": {"depth_Å": 1.86, "height_over_the_clean_face's_outermost_atoms_Å": -2.79, "nearest_neighbours_Å": {"Si": [1.78, 1.79], "W": [1.79]}, "nearest_other_guest_Å": 4.31, "bader_charge_e": -0.53, "largest_move_of_a_film_atom_Å": 0.54, "strain_energy_of_the_film_without_its_guests_on_the_structures_mesh_eV": 0.77, "wavenumbers_cm-1": "544 1108 1504", "it_and_its_neighbours_Å": "H 0.00 0.00 -2.79; Si 0.04 -0.52 -4.50; Si 0.05 -0.45 -1.07; W 0.06 1.77 -3.11; H -2.10 -3.88 1.63; H 2.45 0.67 1.62; H 2.49 -1.43 0.60; H -2.20 -1.46 0.61; H -2.24 0.68 1.61; H 2.36 3.17 0.58; H 2.58 -3.95 1.63"}}, "deep": {"energy_over_that_on_the_face_eV": {"rev-vdW-DF2": 1.44, "RPBE": 1.45, "BEEF-vdW": 1.5, "r²SCAN+rVV10": 1.54, "range": "0.10 eV, 7% of their mean size", "signs": "agree"}, "in_rev-vdW-DF2": {"depth_Å": 2.95, "height_over_the_clean_face's_outermost_atoms_Å": -3.58, "nearest_neighbours_Å": {"Si": [1.78, 1.82], "W": [1.84, 1.91]}, "nearest_other_guest_Å": 4.68, "bader_charge_e": -0.57, "largest_move_of_a_film_atom_Å": 0.36, "strain_energy_of_the_film_without_its_guests_on_the_structures_mesh_eV": 0.62, "wavenumbers_cm-1": "958 1029 1338", "it_and_its_neighbours_Å": "H 0.00 0.00 -3.58; Si -1.30 0.18 -2.38; Si 1.25 -1.00 -4.46; W 1.17 1.34 -3.10; W -1.14 0.20 -5.09; H -0.97 -4.31 1.62; H 3.65 0.21 1.61; H 3.51 -1.83 0.58; H -1.07 -1.85 0.58; H -0.92 0.22 1.64; H 3.53 2.72 0.57; H -0.90 4.71 1.64"}}}, "barriers": {"rates": "By transition-state theory for one atom, at kT/h over the highest in free energy of the top and the two states, with no tunnelling or count of equivalent paths. Only that atom vibrates, harmonically and as in rev-vdW-DF2, with modes under 50 cm⁻¹ raised to that. At a top it has the two modes across its own motion.", "°C": [200, 300, 400], "from the face to the shallow state": {"route": "PET-MAD's route has 3 saddles, of which DFT tried the highest 3. DFT tried the tops of 3 routes.", "inward": {"barrier_eV": {"rev-vdW-DF2": 1.6, "RPBE": 1.64, "BEEF-vdW": 1.69, "r²SCAN+rVV10": 1.76, "range": "0.16 eV, 10% of their mean size"}, "rev-vdW-DF2_zero_point_change_to_the_top_eV": 0.0, "rev-vdW-DF2_prefactor_at_300_°C_per_s": "6.9e+12", "log10_rate_constant_per_s": {"rev-vdW-DF2": [-4.2, -1.2, 0.9], "RPBE": [-4.7, -1.6, 0.6], "BEEF-vdW": [-5.2, -2.0, 0.2], "r²SCAN+rVV10": [-5.9, -2.6, -0.3], "range": [1.7, 1.4, 1.2]}}, "outward": {"barrier_eV": {"rev-vdW-DF2": 0.44, "RPBE": 0.46, "BEEF-vdW": 0.46, "r²SCAN+rVV10": 0.48, "range": "0.04 eV, 9% of their mean size"}, "rev-vdW-DF2_zero_point_change_to_the_top_eV": -0.02, "rev-vdW-DF2_prefactor_at_300_°C_per_s": "9.3e+12", "log10_rate_constant_per_s": {"rev-vdW-DF2": [8.5, 9.3, 9.9], "RPBE": [8.3, 9.1, 9.7], "BEEF-vdW": [8.2, 9.1, 9.7], "r²SCAN+rVV10": [8.0, 8.9, 9.5], "range": [0.5, 0.4, 0.4]}}, "top_in_rev-vdW-DF2": {"depth_Å": 1.25, "height_over_the_clean_face's_outermost_atoms_Å": -1.86, "nearest_neighbours_Å": {"Si": [1.65, 1.95, 2.0], "W": [1.74]}, "nearest_other_guest_Å": 3.77, "bader_charge_e": -0.62, "largest_move_of_a_film_atom_Å": 0.44, "strain_energy_of_the_film_without_its_guests_on_the_structures_mesh_eV": 0.91, "wavenumbers_cm-1": "865 1966", "it_and_its_neighbours_Å": "H 0.00 0.00 -1.86; Si 0.54 -1.48 -1.37; W 0.53 1.04 -3.14; Si 0.51 1.19 -0.40; Si -1.88 -0.17 -2.53; H 2.54 4.40 1.63; H 3.10 -0.14 1.61; H 2.72 -2.18 0.59; H -1.98 -2.17 0.58; H -1.49 -0.11 1.60; H 2.98 2.37 0.56; H -1.88 4.36 1.64"}, "minima_on_its_two_sides_in_rev-vdW-DF2": {"outer": {"is": "shallow", "depth_Å": 0.83, "eV_against_the_top_on_the_structures_mesh": -0.2}, "inner": {"is": "shallow", "depth_Å": 1.88, "eV_against_the_top_on_the_structures_mesh": -0.46}}}, "from the shallow state to the deep state": {"route": "PET-MAD's route has 3 saddles, of which DFT tried the highest 3. DFT tried the tops of 2 routes.", "inward": {"barrier_eV": {"rev-vdW-DF2": 0.31, "RPBE": 0.29, "BEEF-vdW": 0.3, "r²SCAN+rVV10": 0.29, "range": "0.02 eV, 7% of their mean size"}, "rev-vdW-DF2_zero_point_change_to_the_top_eV": -0.03, "rev-vdW-DF2_prefactor_at_300_°C_per_s": "9.0e+12", "log10_rate_constant_per_s": {"rev-vdW-DF2": [9.9, 10.5, 10.9], "RPBE": [10.0, 10.6, 11.0], "BEEF-vdW": [9.9, 10.5, 10.9], "r²SCAN+rVV10": [10.0, 10.6, 11.0], "range": [0.1, 0.1, 0.1]}}, "outward": {"barrier_eV": {"rev-vdW-DF2": 0.03, "RPBE": 0.03, "BEEF-vdW": 0.02, "r²SCAN+rVV10": 0.03, "range": "0.01 eV, of values near zero"}, "rev-vdW-DF2_zero_point_change_to_the_top_eV": -0.04, "rev-vdW-DF2_prefactor_at_300_°C_per_s": "1.1e+13", "log10_rate_constant_per_s": {"rev-vdW-DF2": [13.0, 13.1, 13.1], "RPBE": [13.0, 13.1, 13.1], "BEEF-vdW": [13.0, 13.1, 13.1], "r²SCAN+rVV10": [13.0, 13.1, 13.1], "range": [0.0, 0.0, 0.0]}}, "top_in_rev-vdW-DF2": {"depth_Å": 2.58, "height_over_the_clean_face's_outermost_atoms_Å": -3.28, "nearest_neighbours_Å": {"W": [1.75], "Si": [1.79, 1.79]}, "nearest_other_guest_Å": 4.5, "bader_charge_e": -0.56, "largest_move_of_a_film_atom_Å": 0.38, "strain_energy_of_the_film_without_its_guests_on_the_structures_mesh_eV": 0.66, "wavenumbers_cm-1": "975 1753", "it_and_its_neighbours_Å": "H 0.00 0.00 -3.28; W 0.94 1.47 -3.10; Si 0.98 -0.87 -4.49; Si -1.54 0.30 -2.42; H -1.61 -4.21 1.62; H 3.47 0.33 1.62; H 3.05 -1.69 0.58; H -1.57 -1.72 0.58; H -1.13 0.33 1.63; H 3.35 2.86 0.56; H -1.64 4.82 1.64"}, "minima_on_its_two_sides_in_rev-vdW-DF2": {"outer": {"is": "shallow", "depth_Å": 1.89, "eV_against_the_top_on_the_structures_mesh": -0.33}, "inner": {"is": "deep", "depth_Å": 2.95, "eV_against_the_top_on_the_structures_mesh": -0.07}}}}, "run_times": ["rev-vdW-DF2 single points on a crystal at several volumes in VASP (3 atoms): 327 s on 16 vCPUs (Intel Xeon).", "RPBE single points on a crystal at several volumes in VASP (3 atoms): 76 s on 16 vCPUs (Intel Xeon).", "BEEF-vdW single points on a crystal at several volumes in VASP (3 atoms): 552 s on 16 vCPUs (AMD EPYC).", "r²SCAN+rVV10 single points on a crystal at several volumes in VASP (3 atoms): 250 s on 16 vCPUs (AMD EPYC).", "a search with the learned potential PET-MAD, 9 runs (68 to 76 atoms): 29 to 4,566 s each on 16 vCPUs (AMD EPYC, Intel Xeon).", "rev-vdW-DF2 relaxation of a slab in VASP, with the learned potential PET-MAD choosing the steps, 22 runs (68 to 76 atoms): 450 to 1,347 s each on 16 vCPUs (AMD EPYC, Intel Xeon).", "rev-vdW-DF2 single point on a slab in VASP, with Bader's charges by critic2, 10 runs (68 to 76 atoms): 446 to 949 s each on 16 vCPUs (AMD EPYC, Intel Xeon).", "RPBE, BEEF-vdW and r²SCAN+rVV10 single points on a slab in VASP, 6 runs (68 to 76 atoms): 1,954 to 3,207 s each on 16 vCPUs (AMD EPYC, Intel Xeon).", "rev-vdW-DF2 test for spin in VASP (68 atoms): 1,015 s on 16 vCPUs (AMD EPYC).", "rev-vdW-DF2 test for spin, force constants of a guest, and single point without it in VASP, 5 runs (76 atoms): 1,327 to 2,313 s each on 16 vCPUs (AMD EPYC).", "rev-vdW-DF2 search for a saddle in VASP, with the learned potential PET-MAD choosing the steps, 10 runs (76 atoms): 572 to 1,711 s each on 16 vCPUs (AMD EPYC, Intel Xeon).", "rev-vdW-DF2 relaxations from a saddle's two sides in VASP, with the learned potential PET-MAD choosing the steps, 2 runs (76 atoms): 1,211 to 1,683 s each on 16 vCPUs (AMD EPYC, Intel Xeon).", "rev-vdW-DF2 band between two minima in VASP, with the learned potential PET-MAD choosing the steps (76 atoms): 2,614 s on 32 vCPUs (AMD EPYC).", "rev-vdW-DF2 relaxation of a molecule, and its single points in four functionals, in VASP (2 atoms): 132 s on 16 vCPUs (AMD EPYC)."]}